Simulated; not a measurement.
{"material": "amorphous SiO₂/largely crystalline HfO₂ with an oxide layer of 75% Ho and 25% Ce", "family": "dipole layers between amorphous silica and largely crystalline hafnia", "design": {"dopant": "Ho", "codopant": "Ce", "share": 25}, "added_cations_1e14_per_cm2": {"Ce": 1.81, "Ho": 5.44}, "method": "Learned potentials made this structure. NEP89 quenched the two films, and PET-MAD relaxed them, and then, with every mass set to 25 u, melted the middle of the stack at 5000 K, held it at 3200 K for 4.5 ps, cooled it to 1400 K in 9 ps and then to 100 K, and relaxed it. r²SCAN in our DFT code at 500 eV (PAW, Γ point, dipole correction) then relaxed it for up to 12 steps, towards 0.12 eV/Å. Atoms tagged 0 stayed where the potentials put them, and those tagged 2 moved as one body. The undoped stacks' and crystalline oxides' values were calculated beforehand in our DFT code, with the same PAW files. A threshold shift is the vacuum step of a blank, which is the same stack with a layer of HfO₂, less this stack's. The learned potential is poor for open 4f shells, so it melted Y in place of Ho, and only the DFT relaxation tells the two apart. There Ho is trivalent, with its 4f electrons held in the core, so their levels are left out of the gap.", "check_against_measurements": "This method missed its check: for six elements, differences between mean shifts were 0.32 V off, where 0.25 was allowed and predicting no change gives 0.44. That supports a large change's direction, and not its size. The other quantities are unchecked. No measured shift was compared for Ce. No measured shift was compared for Ho.", "limits": "There is no silicon channel, gate metal or fixed charge, and the layer was put at the interface by hand. The potentials have no explicit long-range electrostatics. PET-MAD's energies favour large dipoles more than r²SCAN's do, so it probably exaggerates differences between layers. The slab's free faces can set its gap. The melt's height is fixed by an assumed volume for each oxide, which the added thickness mostly repeats.", "note": "This is one small glass. Its step scatters from glass to glass by 0.6 to 1.2 V, depending on the layer, so only the mean of many is a prediction. A state's shares are as our DFT code divides it among the atoms, and another division would give other shares.", "caution": "Some of these results are doubtful; see the notes after them.", "zero_of_the_shifts": "The blank only adds HfO₂ to HfO₂, which should shift nothing, yet its vacuum step lies 0.26 ± 0.05 V from that of the stack with no layer, for an unknown cause. So the zero of these shifts is unsure by about that much, and those from the blank were mostly more negative than the measured ones.", "threshold_shift_of_all_cells_V": {"mean": -0.411, "standard_error": 0.067, "cells": 126, "mean_from_the_stack_with_no_layer": -0.133}, "r2SCAN": {"vacuum_step_hafnia_less_silica_eV": -0.244, "slab_gap_eV": 0.767, "highest_filled_state_shares": {"O": 0.95, "Si": 0.0, "Hf": 0.04, "Ho": 0.0, "Ce": 0.0}, "lowest_empty_state_shares": {"O": 0.04, "Si": 0.0, "Hf": 0.0, "Ho": 0.0, "Ce": 0.96}, "threshold_shift_V": -0.722, "largest_force_left_eV_per_angstrom": 0.098, "dopants": {"Ce": {"effective_coordination_number": 3.93, "oxygen_bond_angstrom": 2.159, "share_of_its_oxygens_on_Si": 0.6, "share_of_its_oxygens_on_Hf": 0.3}, "Ho": {"effective_coordination_number": 5.4, "oxygen_bond_angstrom": 2.248, "share_of_its_oxygens_on_Si": 0.43, "share_of_its_oxygens_on_Hf": 0.57}}, "Si_O_Si_bridges": 39, "oxygens_on_one_Si": 18, "O_O_bonds": 0}, "HSE06_on_that_structure": {"vacuum_step_hafnia_less_silica_eV": -0.297, "slab_gap_eV": 2.284}, "structure_from_the_learned_potentials": {"cell_angstrom": [10.5, 10.5, 29.0], "elements": "O Si Si Si O O O Si O O O O O O O Si O O Si Si O O Si O O Si O O Si O Si O Si O Si O O O Si O O O O O Si Si O O O Si O O O O Si O O Si O O O O O Si O Si O Si Si Si O O O O Hf O O O Hf Hf O Hf O Hf Hf O O Hf O O O O Hf O O O O Hf Hf O O O Hf O O Hf O O O O Hf O Hf Hf O O Hf Hf Hf O O O O O O O O O Hf O O Hf Hf Hf Hf O O O O Hf O O O O O Ho O O O O O Ce Ho Ho O O O Ho Ho O Ho O O O Ce", "tags": "000101011001010100111011011100010111100000010000100101010111101011000101121212111112222212121112122222221121222112121211212212111121221211222111111111111111111111111", "positions_angstrom": [[7.743, 0.365, 5.422], [9.655, 6.299, 8.041], [7.18, 1.645, 6.298], [8.375, 5.9, 10.743], [1.966, 5.513, 5.624], [0.864, 3.39, 10.298], [10.245, 7.582, 7.256], [2.592, 9.653, 10.153], [1.36, 10.262, 11.005], [6.762, 8.245, 5.228], [7.498, 1.3, 7.875], [9.553, 9.829, 12.267], [8.402, 5.485, 7.391], [3.54, 5.403, 14.866], [0.429, 5.288, 7.963], [0.143, 0.437, 11.812], [3.124, 0.401, 6.649], [3.268, 7.054, 7.387], [7.32, 7.07, 14.976], [2.205, 4.103, 10.879], [4.518, 7.04, 12.235], [9.973, 4.476, 5.671], [3.614, 6.816, 10.889], [3.169, 3.825, 9.646], [5.882, 6.712, 7.215], [9.891, 6.019, 13.56], [7.166, 7.002, 10.757], [7.526, 10.185, 9.894], [1.796, 0.036, 7.519], [5.55, 1.588, 6.098], [4.544, 6.226, 7.973], [9.192, 6.343, 12.11], [3.195, 3.532, 8.065], [9.337, 6.577, 9.584], [7.984, 1.502, 16.249], [0.939, 0.606, 15.886], [8.757, 1.596, 17.737], [1.057, 1.199, 8.413], [6.973, 10.341, 8.424], [4.412, 6.795, 5.089], [4.245, 4.676, 7.591], [9.366, 8.758, 5.237], [4.045, 2.17, 8.174], [7.958, 4.386, 10.664], [7.913, 9.271, 5.817], [8.308, 4.665, 5.993], [7.144, 5.593, 5.19], [2.264, 9.379, 8.564], [9.907, 1.369, 10.637], [2.872, 6.86, 5.809], [5.365, 10.351, 8.066], [4.534, 6.466, 9.586], [7.734, 9.245, 7.466], [2.842, 8.197, 10.734], [6.051, 6.814, 5.604], [9.426, 2.823, 8.621], [7.751, 3.126, 5.967], [4.921, 0.545, 11.596], [0.619, 1.284, 13.093], [4.154, 1.012, 12.903], [3.5, 0.658, 16.206], [1.903, 3.441, 7.053], [10.132, 4.431, 13.836], [0.908, 4.65, 6.53], [2.466, 3.595, 12.384], [5.169, 8.282, 13.081], [0.64, 10.018, 6.548], [0.274, 8.526, 6.056], [4.538, 0.976, 7.216], [0.172, 2.228, 9.361], [1.712, 7.989, 5.419], [3.859, 0.119, 10.408], [3.978, 7.71, 16.847], [2.196, 5.824, 22.09], [10.022, 2.213, 19.713], [10.17, 2.329, 21.884], [8.697, 0.605, 20.089], [2.197, 9.325, 22.093], [4.897, 2.524, 19.825], [4.809, 5.746, 19.743], [3.712, 5.081, 17.886], [10.014, 5.836, 19.651], [0.804, 0.596, 20.256], [3.663, 9.324, 23.49], [6.327, 0.581, 22.389], [7.442, 2.332, 22.091], [4.915, 5.83, 21.906], [6.327, 7.578, 22.389], [1.748, 3.185, 15.057], [4.958, 0.578, 23.863], [8.758, 6.074, 17.987], [7.773, 4.081, 23.907], [10.024, 9.371, 19.786], [6.11, 4.177, 20.256], [0.839, 3.975, 20.29], [7.44, 9.33, 22.094], [8.859, 0.68, 15.159], [3.663, 2.323, 23.491], [8.92, 2.329, 23.471], [10.212, 7.579, 23.838], [7.772, 0.582, 23.906], [10.168, 5.828, 21.883], [3.662, 5.824, 23.488], [4.914, 9.329, 21.907], [8.898, 6.805, 14.615], [2.094, 0.735, 17.683], [2.515, 7.573, 23.907], [7.255, 8.104, 16.218], [2.515, 4.074, 23.906], [4.958, 7.575, 23.864], [1.083, 0.574, 22.371], [8.817, 7.59, 19.991], [1.976, 4.805, 13.92], [1.083, 4.074, 22.369], [3.593, 7.379, 19.767], [2.514, 0.573, 23.911], [4.657, 5.982, 16.356], [8.92, 5.828, 23.471], [2.164, 3.956, 18.743], [3.318, 9.807, 18.586], [10.213, 4.076, 23.839], [0.805, 7.678, 20.138], [10.21, 0.578, 23.839], [4.958, 4.077, 23.865], [8.633, 9.34, 18.154], [4.916, 2.331, 21.908], [5.736, 0.56, 20.23], [6.337, 2.368, 18.458], [4.668, 9.083, 19.844], [6.122, 7.503, 20.215], [2.198, 2.322, 22.093], [7.478, 7.587, 18.47], [1.082, 7.575, 22.369], [8.919, 9.328, 23.471], [7.218, 0.493, 18.695], [7.442, 5.829, 22.092], [3.56, 4.148, 20.208], [0.861, 2.426, 18.139], [7.773, 7.578, 23.905], [6.327, 4.08, 22.389], [10.168, 9.328, 21.884], [3.342, 2.156, 18.603], [0.74, 9.631, 18.124], [6.043, 9.26, 18.369], [6.68, 0.618, 16.574], [7.588, 4.168, 17.847], [6.052, 1.539, 11.061], [6.433, 5.784, 15.335], [6.099, 5.948, 18.077], [8.968, 3.964, 19.498], [0.796, 7.905, 16.208], [10.028, 9.315, 16.124], [10.196, 2.459, 14.813], [5.007, 9.61, 16.304], [8.062, 3.066, 15.832], [5.628, 9.501, 12.016], [0.914, 6.52, 13.642], [7.824, 2.353, 10.072], [2.056, 7.71, 18.142], [1.06, 5.667, 18.342], [2.623, 1.27, 14.311], [2.415, 5.726, 11.115], [6.713, 7.806, 13.574], [4.424, 8.865, 14.331], [7.89, 8.754, 11.564]]}, "structure_after_r2SCAN": {"cell_angstrom": [10.5, 10.5, 29.0], "elements": "O Si Si Si O O O Si O O O O O O O Si O O Si Si O O Si O O Si O O Si O Si O Si O Si O O O Si O O O O O Si Si O O O Si O O O O Si O O Si O O O O O Si O Si O Si Si Si O O O O Hf O O O Hf Hf O Hf O Hf Hf O O Hf O O O O Hf O O O O Hf Hf O O O Hf O O Hf O O O O Hf O Hf Hf O O Hf Hf Hf O O O O O O O O O Hf O O Hf Hf Hf Hf O O O O Hf O O O O O Ho O O O O O Ce Ho Ho O O O Ho Ho O Ho O O O Ce", "tags": "000101011001010100111011011100010111100000010000100101010111101011000101121212111112222212121112122222221121222112121211212212111121221211222111111111111111111111111", "positions_angstrom": [[7.743, 0.365, 5.422], [9.655, 6.299, 8.041], [7.18, 1.645, 6.298], [8.178, 5.903, 10.605], [1.966, 5.513, 5.624], [0.806, 3.354, 10.239], [10.245, 7.582, 7.256], [2.534, 9.618, 10.162], [1.326, 10.291, 11.008], [6.762, 8.245, 5.228], [7.498, 1.3, 7.875], [9.499, 9.704, 12.143], [8.402, 5.485, 7.391], [3.251, 5.407, 14.644], [0.429, 5.288, 7.963], [0.032, 0.402, 11.75], [3.124, 0.401, 6.649], [3.268, 7.054, 7.387], [7.063, 6.952, 14.889], [2.145, 4.017, 10.86], [4.453, 7.011, 12.165], [9.973, 4.476, 5.671], [3.506, 6.768, 10.871], [3.143, 3.797, 9.646], [5.882, 6.712, 7.215], [9.584, 5.875, 13.47], [7.036, 7.08, 10.506], [7.513, 10.172, 9.899], [1.796, 0.036, 7.519], [5.55, 1.588, 6.098], [4.544, 6.226, 7.973], [8.834, 6.293, 12.059], [3.195, 3.532, 8.065], [9.302, 6.547, 9.579], [7.612, 1.448, 16.039], [0.592, 0.604, 15.728], [8.448, 1.425, 17.497], [1.057, 1.199, 8.413], [6.973, 10.341, 8.424], [4.412, 6.795, 5.089], [4.245, 4.676, 7.591], [9.366, 8.758, 5.237], [4.045, 2.17, 8.174], [7.719, 4.409, 10.463], [7.913, 9.271, 5.817], [8.308, 4.665, 5.993], [7.144, 5.593, 5.19], [2.264, 9.379, 8.564], [9.811, 1.325, 10.569], [2.872, 6.86, 5.809], [5.365, 10.351, 8.066], [4.447, 6.44, 9.579], [7.734, 9.245, 7.466], [2.69, 8.132, 10.719], [6.051, 6.814, 5.604], [9.367, 2.813, 8.588], [7.751, 3.126, 5.967], [4.849, 0.534, 11.585], [0.38, 1.27, 13.05], [4.038, 0.988, 12.867], [3.138, 0.635, 16.012], [1.903, 3.441, 7.053], [9.826, 4.284, 13.674], [0.908, 4.65, 6.53], [2.339, 3.441, 12.35], [5.058, 8.254, 13.015], [0.64, 10.018, 6.548], [0.274, 8.526, 6.056], [4.538, 0.976, 7.216], [0.106, 2.198, 9.32], [1.712, 7.989, 5.419], [3.821, 0.054, 10.388], [3.593, 7.656, 16.666], [1.818, 5.758, 21.881], [9.662, 2.143, 19.51], [9.791, 2.263, 21.674], [8.333, 0.545, 19.896], [1.819, 9.258, 21.884], [4.542, 2.451, 19.619], [4.419, 5.681, 19.552], [3.349, 5.003, 17.667], [9.655, 5.756, 19.448], [0.459, 0.541, 20.029], [3.285, 9.257, 23.281], [5.949, 0.514, 22.179], [7.064, 2.265, 21.882], [4.537, 5.763, 21.697], [5.949, 7.512, 22.18], [1.491, 3.18, 14.98], [4.58, 0.511, 23.654], [8.385, 5.978, 17.817], [7.395, 4.014, 23.698], [9.672, 9.291, 19.598], [5.75, 4.11, 20.01], [0.465, 3.914, 20.072], [7.062, 9.264, 21.884], [8.503, 0.681, 14.91], [3.285, 2.257, 23.281], [8.542, 2.262, 23.262], [9.834, 7.513, 23.629], [7.393, 0.515, 23.697], [9.79, 5.762, 21.674], [3.284, 5.757, 23.279], [4.536, 9.263, 21.698], [8.623, 6.6, 14.574], [1.742, 0.691, 17.508], [2.137, 7.507, 23.698], [6.991, 7.998, 16.106], [2.137, 4.007, 23.697], [4.58, 7.509, 23.654], [0.705, 0.507, 22.162], [8.458, 7.506, 19.819], [1.702, 4.745, 13.778], [0.705, 4.007, 22.159], [3.22, 7.318, 19.525], [2.136, 0.507, 23.702], [4.31, 5.95, 16.189], [8.542, 5.761, 23.262], [1.801, 3.902, 18.533], [3.003, 9.745, 18.33], [9.835, 4.009, 23.63], [0.449, 7.618, 19.913], [9.832, 0.512, 23.63], [4.58, 4.011, 23.655], [8.288, 9.252, 17.995], [4.538, 2.264, 21.698], [5.371, 0.487, 20.018], [5.988, 2.272, 18.248], [4.306, 9.004, 19.644], [5.742, 7.437, 20.018], [1.819, 2.256, 21.883], [7.126, 7.502, 18.298], [0.704, 7.508, 22.159], [8.54, 9.262, 23.262], [6.875, 0.404, 18.496], [7.064, 5.763, 21.882], [3.189, 4.082, 20.004], [0.488, 2.388, 17.905], [7.395, 7.512, 23.696], [5.949, 4.013, 22.18], [9.79, 9.262, 21.674], [2.98, 2.095, 18.41], [0.396, 9.576, 17.931], [5.695, 9.179, 18.176], [6.329, 0.527, 16.353], [7.167, 4.111, 17.714], [6.0, 1.498, 11.03], [6.088, 5.72, 15.16], [5.725, 5.896, 17.885], [8.592, 3.869, 19.287], [0.419, 7.885, 16.02], [9.67, 9.337, 15.997], [9.932, 2.407, 14.845], [4.585, 9.588, 16.222], [7.711, 3.034, 15.731], [5.556, 9.49, 11.988], [0.59, 6.418, 13.478], [7.752, 2.356, 10.044], [1.675, 7.652, 17.926], [0.701, 5.617, 18.138], [2.382, 1.344, 14.139], [2.356, 5.633, 11.157], [6.595, 7.765, 13.474], [4.26, 8.79, 14.24], [7.76, 8.712, 11.531]]}, "notes_on_the_results": {"known_limit": "Where our DFT code holds a lanthanide's 4f shell in the core, it uses pslibrary's PAW files with an added f projector. That projector was set by agreement with VASP, so a repeat in VASP isn't wholly independent. "}, "run_times": ["melt and quench of 2 cells with the learned potential PET-MAD, 64 runs (165 atoms): 2,097 to 5,542 s each on 4 vCPUs (AMD EPYC, Intel Xeon).", "r²SCAN relaxation in our DFT code, 128 runs (165 atoms): 341 to 6,477 s each on 16 vCPUs (AMD EPYC, Intel Xeon).", "HSE06 single point in our DFT code, 4 runs (165 atoms): 601 to 777 s each on 16 vCPUs (AMD EPYC)."]}